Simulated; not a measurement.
{"formula": "Sr2LaPaO6", "space_group": "P2_1/c", "property": "effective masses", "method": {"name": "r²SCAN without spin–orbit coupling or phonons, as the bare bands' conductivity masses, averaged over each edge's carriers at 300 K", "program": "The DFT code and BoltzTraP2 26.3.1"}, "notes": ["A carrier's mass is the harmonic mean over directions.", "The distance to the next band is the least at one k-point, among the states within 0.1 eV of the edge.", "A density-of-states mass gives the effective density of states at 300 K, and can lie under the conductivity mass where a band isn't parabolic.", "Values are capped at 50 mₑ. A heavier mass is only rough, and the interpolation's noise can make it far too light.", "In reality an actinide's 5f bands are much changed by spin–orbit coupling and by correlation, which are left out, so the figures for any edge that is made of them are only a rough guide.", "Coordinates of k are in the reciprocal axes of the conventional cell.", "The remaining notes are on the crystal's structure and ground state.", "Few compounds of Pa have been made, so a missing competing phase is likelier than usual.", "Where empty 5f levels set the gap, that in r²SCAN can be far narrower than a hybrid functional's, and we haven't tested it against measurement.", "With spin–orbit coupling a gap in r²SCAN is usually too narrow, so it needn't be nearer the real one than the gap without."], "caution": "Some of these results are doubtful; see the notes after them.", "structure": {"cell": {"a": 6.068, "b": 6.265, "c": 10.615, "beta": 124.78}, "sites": [["Sr", "4e", 0.2324, 0.0484, 0.7466], ["La", "2a", 0, 0, 0], ["Pa", "2d", 0.5, 0, 0.5], ["O", "4e", 0.1524, 0.1851, 0.4432], ["O", "4e", 0.2455, 0.7136, 0.4295], ["O", "4e", 0.3825, 0.0568, 0.2647]], "relaxed_in": "r²SCAN", "starting_structure": "a calculated one from the Alexandria database"}, "values": {"electron_mass_mₑ": 28, "electron_masses_by_direction_mₑ": {"at 17° from a": 15, "at 17° from the normal to the ab plane": 41, "along b": "over 50"}, "electron_density_of_states_mass_mₑ": 15, "effective_density_of_conduction_states_at_300_K_per_cm3": 1.4e+21, "conduction_bottom_at": "zone-boundary point k = (0.5, 0, 0)", "distance_to_the_next_conduction_band_eV": 0.0, "hole_mass_mₑ": 2.7, "hole_masses_by_direction_mₑ": {"at 2° from a": 2.0, "along b": 2.2, "at 2° from the normal to the ab plane": 6.9}, "hole_density_of_states_mass_mₑ": 5.3, "effective_density_of_valence_states_at_300_K_per_cm3": 3e+20, "valence_top_at": "Γ", "distance_to_the_next_valence_band_eV": 0.0}, "ground_state": {"method": "r²SCAN", "program": "dft", "energy_above_hull_meV_per_atom": 6, "magnetic_order": "none"}, "notes_on_the_results": {"notes": ["Electrons, whose edge lies at the zone-boundary point k = (0.5, 0, 0): 14.7 mₑ at 17° from a, 41.1 at 17° from the normal to the ab plane and 69 along b, with a harmonic mean of 28.1. Their density-of-states mass, with all bands and valleys, is 14.6 mₑ. At the edge's own wavevector, the next band lies 0.06 eV higher. Among the states within 0.1 eV of the edge, that vertical distance falls to zero.", "Two bands meet at the valence top, to within 5 meV."], "on_the_method": {"known_error": "We have no test on bands as narrow as its electrons', whose masses depend strongly on the functional, and whose real carriers often hop as small polarons."}}, "run_times": {"this_property": ["r²SCAN single point with band energies, 5 runs (20 atoms, 36 k-points): from 10 s (bands at 48 k-points) to 37 s (bands at 260 k-points) on 16 vCPUs, summing to 1.8 min.", "BoltzTraP2, band interpolation and Boltzmann transport (20 atoms, 9 bands, 565 irreducible k-points): 6 s on 4 vCPUs (Intel Xeon).", "Together these used 29 vCPU-minutes."]}}